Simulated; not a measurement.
{"formula": "AuCl3", "space_group": "P2_1/c", "property": "relaxed structure and ground state", "method": {"name": "r²SCAN0", "program": "dft", "in_general": "The crystal is relaxed with density functional theory in a plane-wave PAW code, using r²SCAN0, a hybrid of r²SCAN with a quarter of exact exchange, with spin. DFT starts from a learned potential's guess (PET-MAD or PET-OMat) where that lies near the starting structure, and from the starting structure too where the guess goes far. A few collinear magnetic orders are tried wherever a moment survives, and the relaxation keeps the starting symmetry unless such an order lowers it. All this is at 0 K, for perfectly ordered crystals, without zero-point energy, spin–orbit coupling, a Hubbard U or long-range dispersion forces. Here r²SCAN relaxes each crystal first and searches its magnetic orders. r²SCAN0 then relaxes it again on a coarser k-mesh, and its energy is corrected to the usual mesh by the change that r²SCAN shows between the two. In HSE06, where we tested it, that leaves an error of about 2 meV per atom in an insulator, and up to 20 in a metal. Where both functionals give a crystal no moments and a gap of over 0.15 eV, and r²SCAN shows that the coarser mesh displaces its structure, that is corrected in the same way.", "caveats": ["Here k is in the reciprocal axes of the conventional cell. r²SCAN0 is meant for wide gaps. In our tests, those that it put under 5 eV were 0.8 eV too wide on average."]}, "structure": {"cell": {"a": 6.779, "b": 11.14, "c": 6.589, "beta": 113.98}, "sites": [["Au", "4e", 0.0447, 0.0855, 0.2315], ["Cl", "4e", 0.1683, 0.6589, 0.111], ["Cl", "4e", 0.2509, 0.0041, 0.0548], ["Cl", "4e", 0.3359, 0.1663, 0.501]], "relaxed_in": "r²SCAN0", "starting_structure": "a measured one from the Crystallography Open Database", "before_relaxation": {"space_group": "P2_1/c", "cell": {"a": 6.57, "b": 11.04, "c": 6.44, "beta": 113.3}, "sites": [["Au", "4e", 0.0415, 0.0868, 0.2337], ["Cl", "4e", 0.18, 0.662, 0.105], ["Cl", "4e", 0.258, 0.003, 0.059], ["Cl", "4e", 0.335, 0.169, 0.509]]}}, "values": {"volume_Å3_per_atom": 28.41, "density_g_per_cm3": 4.43, "formation_energy_eV_per_atom": -0.379, "band_gap_eV": 3.5, "least_direct_gap_eV": 3.64, "magnetic_order": "none"}, "measured": ["Measured at an unlisted temperature: a = 6.570 Å, b = 11.040 Å, c = 6.440 Å and β = 113.30° (Clark et al., Acta Crystallographica, 1958; COD 2310075). The relaxed volume is 6.0% larger. In the measured cell, the relaxed fractional coordinates put every atom within 0.11 Å of its measured place."], "notes_on_the_results": {"notes": ["Relaxed AuCl₃: space group P2_1/c, 16 atoms in the primitive cell, 28.41 Å³ per atom, 4.43 g/cm³", "Neighbours: Au has 4 Cl (1 at 2.24, 1 at 2.25 and 2 at 2.34 Å) [AuCl₄ square, angles 86 to 92°]. Cl1 has 1 Au at 2.25 Å. Cl2 has 2 Au at 2.34 Å (94° apart). Cl3 has 1 Au at 2.24 Å. The shortest Au–Au distance is 3.44 Å.", "The strongest bonds, judged by their lengths, form separate Au₂Cl₆ groups, and the shortest contact between those is Au–Cl at 3.56 Å.", "DFT ends in this structure both from the starting structure and from a learned potential's guess. Those two relaxations were in r²SCAN, from whose result r²SCAN0 went on.", "Formation energy: −0.379 eV per atom, from fcc Au (space group Fm-3m) and Cl₂ molecules.", "Magnetism: no moments.", "r²SCAN had relaxed the crystal to 28.00 Å³ per atom.", "Band gap (r²SCAN0): 3.50 eV, indirect, from Γ to a point near k = (0.55, 0, −0.45). The least direct gap is 3.64 eV, at the zone-boundary point k = (0.5, 0, 0). On this structure r²SCAN's gap is 1.60 eV, from the zone-boundary point k = (0.5, 0, 0) to a point near k = (0.55, 0, −0.45), and its least direct gap is 1.69 eV. Here k is in the reciprocal axes of the conventional cell. r²SCAN0 is meant for wide gaps. In our tests, those that it put under 5 eV were 0.8 eV too wide on average."]}, "run_times": {"this_calculation": ["r²SCAN single point, 3 runs (16 atoms): from 7 s (12 k-points) to 17 s (24 k-points, spin-polarised) on 4 vCPUs (AMD EPYC), summing to 40 s.", "r²SCAN single point (16 atoms, 90 k-points): 12 s on 16 vCPUs (Intel Xeon).", "r²SCAN relaxation, 4 runs (16 atoms): from 5 s (18 k-points, 4 steps) to 41 s (90 k-points, 2 steps) on 16 vCPUs, summing to 67 s.", "r²SCAN0 relaxation (16 atoms, 12 k-points, 9 steps): 62 s on 16 vCPUs (AMD EPYC).", "r²SCAN single point with band energies, 2 runs (16 atoms, 20 k-points): 5 s (bands at 26 k-points) and 15 s (bands at 84 k-points) on 16 vCPUs.", "r²SCAN0 single point with band energies (16 atoms, 20 k-points, bands at 3 k-points): 28 s on 16 vCPUs (AMD EPYC).", "Together these used 53 vCPU-minutes."]}}